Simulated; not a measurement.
{"step": "CuCl* + H* → Cu* + HCl*", "face": "Cu(111)", "about": "Part of a network of reactions for the thermal atomic layer deposition of Cu on itself. The slab was cut from the crystal at rev-vdW-DF2's lattice (a = 3.608 Å), and is 6.2 Å thick, with its lowest 50% of atoms held. In rev-vdW-DF2's tests of this slab with Cl, CO and an adatom, a finer k-mesh than the energies' moved an energy of adsorption by up to 0.02 eV (1.4%), a wider cell (where the site was the same) by 0.03 eV (2.2%), and more held layers by 0.04 eV (3.0%), where the percentages are of those energies' mean size.", "method": "Plane-wave PAW DFT in our DFT code. rev-vdW-DF2 made the structures and vibrations, from starts that learned potentials proposed, and r²SCAN+rVV10, optB88-vdW and RPBE are single points on those structures. optB88-vdW is close kin to rev-vdW-DF2, so their agreement shows little, and RPBE has no dispersion, so it binds large fragments too weakly. A star marks what is adsorbed. Each fragment is alone in its cell on a clean face, where a film that grows is crowded and rough. Energies are electronic, with no zero-point energy unless they say so. The slab is Cu64, with its lowest 32 atoms held, in a cell of 0.90 nm² by 22.5 Å, with a dipole correction. Its k-mesh is 2×2 shifted for structures and 4×4 shifted for energies, which are extrapolated from a Gaussian smearing of 0.2 eV. Each energy had a search for lower electronic states. rev-vdW-DF2's also tested for a magnet, and the other methods have spin only where it found one. Wavenumbers are with the slab held still, so by the reduced mass the stretch of a bond to one of its atoms is too low, by up to about half where that atom is much the lighter. Reactants and products are each at their lowest found, and apart, from runs that aren't among those timed here. For a metal complex that any cycle doses, a whole silane, H2, O2, O3 and N2O, that is only among the forms in which it lands from the gas. Atoms count as bonded within 1.22 times the sum of their covalent radii plus 0.1 Å, and hollows of different stacking aren't told apart.", "search": "The learned potential PET-MAD began 18 scans and 40 guesses with the bonds half made, and refined the lowest, which it also tried at 24 other places. Another learned potential climbed from 32 copies of the lowest tops. DFT tried 3 of the lowest paths, and a lower one may exist. Moves between sites and conformers are taken to be faster than the step. One calculator jumped between all these structures, which is the likely cause of any warning on its trajectory's energy.", "known_errors": ["Against 15 barriers of small molecules on Ru, Rh, Ir and NiAl, derived from measurements (three are those of functionals that match molecular beams, one of them RPBE), the mean absolute error was 0.41 eV (46% of the mean size) in rev-vdW-DF2, 0.50 (55%) in r²SCAN+rVV10, 0.35 (39%) in optB88-vdW and 0.16 (18%) in RPBE. On average rev-vdW-DF2 put the 7 from the gas 0.56 eV (77%) too low, the 5 splittings on the surface 0.29 eV (31%) too low and the 3 recombinations 0.28 eV (22%) too high. In rev-vdW-DF2, 29 differences between them of over 0.2 eV (0.87 on average) were 58% off, and 86% had the right sign. So rev-vdW-DF2 missed our pass mark (0.2 eV and 25%, with differences under 50% off and 85% right in sign). RPBE met it. Trends between faces are barely tested. No measured case had a halogen, a precursor or a large ligand, or was on Mo or a silicide.", "In all 26 whole reactions that were checked against tabulated enthalpies (of metal halides, carbonyls and RuO₄), all four methods put the way from the gaseous precursor to the film too far uphill, by a mean 1.6 to 1.9 eV a molecule (47% to 57% of the mean size). Their spread doesn't show this error, and how it's shared among the steps is unknown.", "A random 162 steps were searched again on PET-MAD alone, about three times as hard and from another seed. In rev-vdW-DF2 its top was over 0.1 eV lower (about 14% of a typical barrier) in 24, and that much higher in 11. Only 10 of the lower ones were converged saddles that lead to the products, and those were at most 0.5 eV lower.", "As a test of the program alone, VASP made r²SCAN+rVV10 single points on the same structures for 1099 steps of smaller fragments without spin. Its barriers differed from our DFT code's by a mean 0.004 eV (0.6% of their mean size), and by at most 0.03."], "outcome": "On the lowest proposed path DFT couldn't converge this step's saddle, so the barrier is only an estimate, which may be too high or too low. The top is no stationary point: DFT relaxed it with its reacting coordinates held where PET-MAD's path was highest, and with springs on any other bond within the adsorbate that was about to part. Its distances from the slab were held too, as a first relaxation slid away from that point or was otherwise unsound. ", "reaction_energy_eV": {"rev-vdW-DF2": 1.18, "r²SCAN+rVV10": 1.54, "optB88-vdW": 1.15, "RPBE": 0.9, "range": "0.64 eV, 54% of their mean size (0.39 eV without RPBE)", "signs": "agree"}, "in_rev-vdW-DF2": {"apart": {"CuCl*": "Cu to 3 Cu; Cl to 1 Cu", "H*": "H to 3 Cu", "Cu*": "Cu to 3 Cu", "HCl*": "no bond to the slab"}, "at_the_top": {"bonds_to_the_slab_Å": {"Cu1–Cu(s)": [2.36, 2.36, 2.39]}, "own_bonds_Å": {"Cl2–H3": 1.32}, "bader_charge_e": -0.04, "bader_charges_e": {"Cu1": 0.04, "Cl2": -0.33, "H3": 0.25}, "work_function_eV": {"clean": 5.02, "with_it": 4.87}, "d_band_centre_of_the_bonded_atoms_when_clean_eV": -2.44, "largest_move_of_a_slab_atom_Å": 0.04, "wavenumbers_cm-1": "79i 18 25 48 83 93 185 210 2368", "structure_Å": "Cu1 0.00 0.00 1.84; Cl2 2.51 3.12 3.01; H3 2.16 3.94 2.03; Cu(s) -0.01 -1.55 0.01; Cu(s) -1.31 0.70 0.00; Cu(s) 1.29 0.70 -0.01"}}, "notes": ["In r²SCAN+rVV10 the top lies below the reactants or the products, so the barrier is only the rise to the higher of those."], "run_times": ["a search for a fragment's poses with the learned potential PET-MAD (66 atoms): 199 s on 16 vCPUs (AMD EPYC).", "a search for a step's saddles with the learned potential PET-MAD (67 atoms): 1,569 s on 16 vCPUs (AMD EPYC).", "rev-vdW-DF2 search for a saddle and its ends in our DFT code, with the learned potential PET-MAD choosing the steps (67 atoms): 9,270 s on 16 vCPUs (Intel Xeon).", "rev-vdW-DF2 relaxation of a slab in our DFT code (64 atoms): 33 s on 16 vCPUs (AMD EPYC).", "rev-vdW-DF2 single point on a slab in our DFT code, with a search for lower electronic states, 3 runs (64 to 67 atoms): 61 to 513 s each on 16 vCPUs (AMD EPYC, Intel Xeon).", "r²SCAN+rVV10 single point on a slab in our DFT code, with a search for lower electronic states, 2 runs (64 to 67 atoms): 156 to 282 s each on 16 vCPUs (AMD EPYC).", "optB88-vdW single point on a slab in our DFT code, with a search for lower electronic states, 2 runs (64 to 67 atoms): 51 to 92 s each on 16 vCPUs (AMD EPYC, Intel Xeon).", "RPBE single point on a slab in our DFT code, with a search for lower electronic states, 2 runs (64 to 67 atoms): 42 to 99 s each on 16 vCPUs (AMD EPYC, Intel Xeon).", "searches for saddles and their ends with a learned potential, and not DFT (67 atoms): 30 s on one shared H100.", "rev-vdW-DF2 relaxation of a held top in our DFT code, with the learned potential PET-MAD choosing the steps (67 atoms): 100 s on 16 vCPUs (Intel Xeon).", "rev-vdW-DF2 force constants of an adsorbate by finite differences in our DFT code (67 atoms): 1,289 s on 16 vCPUs (Intel Xeon)."]}